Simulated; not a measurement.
{"material": "amorphous SiO₂/largely crystalline HfO₂ with an oxide layer of 50% Mg and 50% Sc, at 10.9×10¹⁴ cations/cm²", "family": "thinner and thicker dipole layers between amorphous silica and largely crystalline hafnia", "design": {"dopant": "Sc", "codopant": "Mg", "share": 50, "cations": 12}, "added_cations_1e14_per_cm2": {"Mg": 5.44, "Sc": 5.44}, "method": "Learned potentials made this structure. NEP89 quenched the two films, and PET-MAD relaxed them, and then, with every mass set to 25 u, melted the middle of the stack at 5000 K, held it at 3200 K for 4.5 ps, cooled it to 1400 K in 9 ps and then to 100 K, and relaxed it. r²SCAN at 500 eV (PAW, Γ point, dipole correction) then relaxed it for up to 12 steps, towards 0.12 eV/Å. Atoms tagged 0 stayed where the potentials put them, and those tagged 2 moved as one body. The undoped stacks' and crystalline oxides' values were calculated beforehand in the DFT code, with the same PAW files. A threshold shift is the vacuum step of a blank, which is the same stack with a layer of HfO₂, less this stack's. The blank's layer has as many cations as this one. What HSE06 adds to the blank is taken from a blank with eight. No cell was tested for whether bonds still join the silica to the hafnia.", "check_against_measurements": "At this dose the method failed its check. With La, Al and Y, mean shifts from the blank were 0.37 V off, where predicting no shift gives 0.29, though the three came out in the measured order. From the stack with no layer, which wasn't the check's zero, they were 0.20 V off. The measured values were interpolated or scaled from other doses, and the other elements and quantities are unchecked at this one. Measured with Mg alone, in other stacks: −0.2 V (Ritzenthaler et al., ICICDT 2015) and −0.5 V (Sato et al., VLSI Symposium 2008), both at unknown doses. Measured with Sc alone, in other stacks: −0.05 V for a whole film of its oxide, with fixed charge taken out (Adachi et al., ECS Transactions 11(4), 157, 2007).", "limits": "There is no silicon channel, gate metal or fixed charge, and the layer was put at the interface by hand. The potentials have no explicit long-range electrostatics. PET-MAD's energies favour large dipoles more than r²SCAN's do, so it probably exaggerates differences between layers. The slab's free faces can set its gap. The melt's height is fixed by an assumed volume for each oxide, which the added thickness mostly repeats.", "note": "This is one small glass. Its step scatters from glass to glass by 0.6 to 1.2 V, depending on the layer, so only the mean of many is a prediction. A state's shares are as the DFT code divides it among the atoms, and another division would give other shares.", "zero_of_the_shifts": "The blank only adds HfO₂ to HfO₂, which should shift nothing, yet its vacuum step lies 0.41 ± 0.05 V from that of the stack with no layer, for an unknown cause. So the zero of these shifts is unsure by about that much, and those from the blank were mostly more negative than the measured ones.", "threshold_shift_of_all_cells_V": {"mean": -0.558, "standard_error": 0.078, "cells": 127, "mean_from_the_stack_with_no_layer": -0.146}, "r2SCAN": {"vacuum_step_hafnia_less_silica_eV": -1.198, "slab_gap_eV": 4.117, "highest_filled_state_shares": {"Si": 0.0, "O": 0.95, "Hf": 0.02, "Mg": 0.01, "Sc": 0.02}, "lowest_empty_state_shares": {"Si": 0.0, "O": 0.4, "Hf": 0.6, "Mg": 0.0, "Sc": 0.01}, "threshold_shift_V": -0.525, "largest_force_left_eV_per_angstrom": 0.038, "dopants": {"Mg": {"effective_coordination_number": 3.81, "oxygen_bond_angstrom": 1.987, "share_of_its_oxygens_on_Si": 0.74, "share_of_its_oxygens_on_Hf": 0.43}, "Sc": {"effective_coordination_number": 4.49, "oxygen_bond_angstrom": 2.039, "share_of_its_oxygens_on_Si": 0.28, "share_of_its_oxygens_on_Hf": 0.72}}, "Si_O_Si_bridges": 39, "oxygens_on_one_Si": 18, "O_O_bonds": 0}, "structure_from_the_learned_potentials": {"cell_angstrom": [10.5, 10.5, 29.0], "elements": "Si Si O O Si O O Si O Si Si Si O O O O Si Si O O O O Si O O O O O Si O Si O O O O O Si O Si O Si O O O O O O O O O Si O Si Si Si Si O Si O O O O O Si Si O O O O O O Si O O O O O O Hf O O O O O Hf O O Hf O Hf O O Hf O O O Hf Hf O Hf Hf O O Hf O O O O Hf Hf O Hf Hf Hf O O O O Hf O O O O O O O Hf O Hf Hf O O Hf O O O O Hf Hf Hf O Hf O O O Mg Sc O Mg O O O O O O Sc O Sc Mg Sc Mg O O Sc O Mg O Mg Sc O O", "tags": "100111101110010111010010101001011010100111000111111010001110000100111010112212212112222221111121121222211212222121211112221111112122212121211122111111111111111111111111111", "positions_angstrom": [[6.443, 3.882, 13.46], [10.06, 7.42, 6.167], [2.42, 7.739, 7.305], [3.361, 7.905, 9.623], [4.192, 8.036, 13.77], [0.45, 3.28, 9.308], [8.048, 6.084, 11.02], [6.4, 3.985, 6.713], [6.711, 0.747, 10.852], [4.584, 0.352, 14.449], [9.453, 9.144, 13.365], [7.18, 6.887, 5.86], [9.618, 8.591, 7.218], [5.339, 0.694, 13.025], [2.889, 2.609, 8.229], [0.652, 9.049, 9.261], [1.771, 1.324, 14.763], [9.472, 5.393, 11.338], [6.654, 5.325, 5.77], [0.256, 6.04, 10.686], [2.307, 5.9, 5.509], [6.117, 7.909, 5.13], [4.271, 3.574, 11.291], [0.992, 3.598, 6.703], [4.315, 4.3, 9.819], [8.722, 7.001, 5.301], [3.721, 9.506, 14.323], [6.251, 1.048, 8.277], [8.091, 9.01, 7.583], [4.351, 1.976, 10.99], [3.432, 8.661, 8.155], [1.661, 0.496, 10.556], [6.015, 7.635, 16.521], [0.709, 1.144, 8.15], [9.776, 5.019, 12.943], [4.889, 4.062, 7.282], [9.764, 2.626, 10.215], [2.571, 5.163, 7.984], [4.986, 8.916, 5.755], [3.53, 7.827, 12.289], [1.393, 10.412, 9.017], [10.191, 9.912, 12.142], [0.806, 8.001, 5.262], [0.138, 6.085, 6.927], [6.625, 2.439, 6.132], [1.301, 0.487, 16.042], [8.721, 1.615, 9.483], [6.814, 5.366, 14.029], [0.944, 2.752, 14.606], [8.94, 3.944, 10.64], [4.378, 8.181, 10.929], [2.778, 10.134, 8.148], [0.741, 0.621, 11.877], [1.266, 2.675, 8.038], [3.678, 4.028, 8.349], [6.469, 0.862, 6.652], [5.662, 4.06, 12.016], [5.188, 0.67, 11.392], [1.328, 7.448, 17.079], [7.447, 4.266, 7.912], [7.717, 10.283, 6.596], [4.834, 8.659, 7.361], [3.55, 8.438, 5.068], [7.409, 0.649, 9.395], [1.484, 5.181, 6.758], [7.299, 7.582, 7.346], [2.995, 3.957, 12.151], [7.881, 9.617, 9.074], [8.838, 7.692, 12.911], [5.354, 0.035, 5.727], [5.706, 7.368, 10.846], [2.321, 7.546, 5.69], [2.377, 7.417, 20.203], [2.414, 1.005, 20.233], [3.585, 4.395, 23.881], [6.03, 7.889, 23.928], [8.448, 2.703, 18.332], [6.35, 6.137, 22.116], [7.467, 0.889, 22.396], [7.667, 4.273, 20.326], [3.629, 6.134, 21.92], [4.512, 9.816, 10.878], [5.477, 4.787, 16.711], [8.884, 9.637, 21.92], [7.468, 4.388, 22.402], [8.838, 7.89, 23.877], [3.584, 0.89, 23.872], [2.219, 7.886, 22.398], [6.026, 0.885, 23.921], [9.538, 2.357, 19.959], [7.751, 1.195, 20.261], [2.976, 9.937, 18.252], [1.39, 0.609, 18.347], [1.179, 4.946, 17.245], [8.832, 0.891, 23.873], [10.443, 9.776, 17.935], [1.205, 6.38, 18.836], [10.132, 6.137, 23.505], [8.328, 7.384, 15.527], [2.219, 4.388, 22.402], [4.884, 9.635, 23.5], [6.349, 2.639, 22.114], [1.104, 9.638, 22.118], [3.376, 2.817, 19.707], [4.987, 4.152, 19.704], [6.029, 4.384, 23.932], [3.175, 4.261, 15.329], [8.878, 2.642, 21.92], [4.881, 6.136, 23.508], [2.216, 0.889, 22.401], [3.628, 2.645, 21.922], [8.607, 6.063, 19.818], [7.47, 7.887, 22.402], [6.468, 2.677, 19.412], [1.1, 6.137, 22.111], [6.066, 2.19, 17.505], [10.333, 0.555, 20.029], [7.71, 7.946, 20.227], [4.605, 3.084, 16.344], [8.836, 4.395, 23.878], [3.632, 9.635, 21.916], [1.099, 2.638, 22.111], [5.004, 7.975, 19.6], [7.72, 9.753, 18.093], [9.079, 4.835, 15.686], [10.124, 4.898, 19.246], [9.78, 6.52, 14.418], [10.093, 7.542, 19.447], [10.131, 9.637, 23.507], [7.009, 5.867, 16.159], [0.78, 7.885, 23.928], [0.775, 0.889, 23.93], [4.881, 2.638, 23.507], [0.548, 2.475, 18.507], [0.779, 4.385, 23.928], [7.554, 6.229, 18.129], [3.588, 7.888, 23.87], [4.079, 6.182, 19.889], [10.13, 2.638, 23.505], [9.194, 9.435, 19.527], [2.391, 4.551, 20.246], [2.612, 6.059, 16.202], [6.355, 9.636, 22.108], [8.878, 6.139, 21.92], [1.617, 0.718, 13.247], [7.231, 1.274, 14.177], [6.927, 8.819, 15.166], [3.296, 6.072, 18.118], [7.748, 1.183, 17.147], [1.186, 5.95, 14.618], [8.237, 10.013, 14.003], [3.236, 2.475, 17.769], [0.018, 8.57, 14.485], [3.467, 1.485, 14.925], [7.754, 2.947, 13.159], [2.0, 4.328, 13.773], [8.613, 1.904, 15.534], [10.118, 3.888, 17.405], [0.683, 9.076, 16.262], [9.34, 3.239, 14.358], [7.32, 4.899, 9.668], [5.69, 2.939, 14.554], [5.9, 0.193, 15.392], [4.021, 10.023, 19.83], [3.716, 6.978, 14.831], [1.153, 7.291, 9.627], [4.981, 1.368, 19.859], [6.97, 7.056, 12.284], [6.573, 8.091, 18.405], [10.35, 1.985, 11.618], [5.83, 8.104, 13.638]]}, "structure_after_r2SCAN": {"cell_angstrom": [10.5, 10.5, 29.0], "elements": "Si Si O O Si O O Si O Si Si Si O O O O Si Si O O O O Si O O O O O Si O Si O O O O O Si O Si O Si O O O O O O O O O Si O Si Si Si Si O Si O O O O O Si Si O O O O O O Si O O O O O O Hf O O O O O Hf O O Hf O Hf O O Hf O O O Hf Hf O Hf Hf O O Hf O O O O Hf Hf O Hf Hf Hf O O O O Hf O O O O O O O Hf O Hf Hf O O Hf O O O O Hf Hf Hf O Hf O O O Mg Sc O Mg O O O O O O Sc O Sc Mg Sc Mg O O Sc O Mg O Mg Sc O O", "tags": "100111101110010111010010101001011010100111000111111010001110000100111010112212212112222221111121121222211212222121211112221111112122212121211122111111111111111111111111111", "positions_angstrom": [[6.412, 4.142, 13.356], [10.06, 7.42, 6.167], [2.42, 7.739, 7.305], [3.364, 7.941, 9.628], [4.22, 8.263, 13.718], [0.438, 3.328, 9.266], [8.068, 6.218, 10.96], [6.4, 3.985, 6.713], [6.728, 0.797, 10.835], [4.535, 0.588, 14.378], [9.407, 9.359, 13.246], [7.18, 6.887, 5.86], [9.618, 8.591, 7.218], [5.298, 0.888, 12.95], [2.889, 2.609, 8.229], [0.671, 9.077, 9.292], [1.725, 1.607, 14.638], [9.475, 5.502, 11.282], [6.654, 5.325, 5.77], [0.31, 6.074, 10.662], [2.307, 5.9, 5.509], [6.117, 7.909, 5.13], [4.258, 3.704, 11.243], [0.992, 3.598, 6.703], [4.294, 4.422, 9.78], [8.722, 7.001, 5.301], [3.701, 9.724, 14.264], [6.251, 1.048, 8.277], [8.091, 9.01, 7.583], [4.402, 2.12, 10.889], [3.432, 8.661, 8.155], [1.693, 0.594, 10.522], [5.923, 7.991, 16.372], [0.709, 1.144, 8.15], [9.771, 5.199, 12.898], [4.889, 4.062, 7.282], [9.729, 2.721, 10.164], [2.571, 5.163, 7.984], [4.986, 8.916, 5.755], [3.546, 7.987, 12.253], [1.406, 10.435, 9.022], [10.182, 10.054, 12.012], [0.806, 8.001, 5.262], [0.138, 6.085, 6.927], [6.625, 2.439, 6.132], [1.228, 0.829, 15.94], [8.708, 1.685, 9.439], [6.785, 5.637, 13.897], [0.884, 3.008, 14.43], [8.933, 4.056, 10.582], [4.394, 8.312, 10.897], [2.778, 10.134, 8.148], [0.737, 0.761, 11.807], [1.266, 2.675, 8.038], [3.678, 4.028, 8.349], [6.469, 0.862, 6.652], [5.627, 4.284, 11.921], [5.184, 0.793, 11.322], [1.218, 7.747, 16.892], [7.447, 4.266, 7.912], [7.717, 10.283, 6.596], [4.834, 8.659, 7.361], [3.55, 8.438, 5.068], [7.428, 0.68, 9.382], [1.484, 5.181, 6.758], [7.299, 7.582, 7.346], [2.957, 4.037, 12.078], [7.902, 9.647, 9.067], [8.813, 7.89, 12.823], [5.354, 0.035, 5.727], [5.733, 7.524, 10.781], [2.321, 7.546, 5.69], [2.246, 7.832, 20.038], [2.284, 1.414, 20.072], [3.439, 4.825, 23.711], [5.885, 8.319, 23.758], [8.35, 3.098, 18.176], [6.204, 6.567, 21.946], [7.321, 1.319, 22.226], [7.526, 4.697, 20.164], [3.484, 6.564, 21.75], [4.485, 9.949, 10.808], [5.289, 5.15, 16.521], [8.738, 10.067, 21.75], [7.322, 4.818, 22.232], [8.692, 8.32, 23.707], [3.438, 1.32, 23.702], [2.073, 8.316, 22.228], [5.88, 1.315, 23.751], [9.412, 2.734, 19.814], [7.604, 1.617, 20.099], [2.853, 10.32, 18.106], [1.271, 0.988, 18.197], [1.122, 5.259, 17.126], [8.686, 1.321, 23.703], [10.336, 10.134, 17.773], [1.099, 6.758, 18.681], [9.986, 6.567, 23.335], [8.267, 7.666, 15.444], [2.073, 4.818, 22.232], [4.738, 10.065, 23.33], [6.203, 3.069, 21.944], [0.958, 10.068, 21.948], [3.219, 3.241, 19.532], [4.838, 4.569, 19.537], [5.884, 4.814, 23.762], [3.036, 4.523, 15.153], [8.732, 3.072, 21.75], [4.735, 6.566, 23.338], [2.07, 1.319, 22.231], [3.483, 3.075, 21.752], [8.486, 6.468, 19.654], [7.324, 8.317, 22.232], [6.329, 3.106, 19.261], [0.954, 6.567, 21.941], [5.956, 2.59, 17.362], [10.192, 0.929, 19.866], [7.584, 8.352, 20.052], [4.488, 3.401, 16.175], [8.69, 4.825, 23.708], [3.486, 10.065, 21.746], [0.953, 3.068, 21.941], [4.881, 8.406, 19.456], [7.608, 10.121, 17.908], [9.023, 5.101, 15.575], [9.998, 5.31, 19.083], [9.732, 6.77, 14.355], [9.97, 7.928, 19.277], [9.985, 10.066, 23.337], [6.857, 6.215, 16.041], [0.635, 8.315, 23.758], [0.629, 1.319, 23.76], [4.735, 3.068, 23.337], [0.467, 2.87, 18.42], [0.633, 4.815, 23.758], [7.384, 6.577, 17.993], [3.442, 8.318, 23.7], [3.962, 6.61, 19.743], [9.984, 3.068, 23.335], [9.082, 9.812, 19.344], [2.245, 4.99, 20.075], [2.551, 6.334, 16.069], [6.209, 10.066, 21.938], [8.732, 6.569, 21.75], [1.583, 0.886, 13.185], [7.177, 1.52, 14.023], [6.935, 9.149, 15.076], [3.206, 6.486, 17.977], [7.606, 1.547, 17.017], [1.158, 6.284, 14.465], [8.196, 10.271, 13.821], [3.112, 2.847, 17.601], [-0.053, 8.845, 14.4], [3.417, 1.738, 14.809], [7.712, 3.203, 13.041], [1.876, 4.626, 13.59], [8.523, 2.145, 15.403], [10.024, 4.259, 17.3], [0.63, 9.408, 16.138], [9.285, 3.483, 14.259], [7.312, 5.013, 9.635], [5.633, 3.215, 14.434], [5.857, 0.486, 15.318], [3.902, 10.45, 19.681], [3.78, 7.174, 14.756], [1.241, 7.348, 9.68], [4.837, 1.807, 19.698], [6.978, 7.216, 12.229], [6.444, 8.479, 18.258], [10.334, 2.11, 11.558], [5.848, 8.382, 13.549]]}, "run_times": ["melt and quench of 2 cells with the learned potential PET-MAD, 64 runs (171 atoms): 2,186 to 6,576 s each on 4 vCPUs (AMD EPYC, Intel Xeon).", "r²SCAN relaxation, 127 runs (171 atoms): 106 to 808 s each on 16 vCPUs (AMD EPYC, Intel Xeon).", "HSE06 single point, 4 runs (171 atoms): 643 to 748 s each on 16 vCPUs (AMD EPYC)."]}